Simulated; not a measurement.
{"formula": "CaIr4In2Ge4", "space_group": "I-42m", "property": "band gap", "method": {"name": "HSE06, without phonons or spin–orbit coupling, but for the values that name the coupling", "program": "dft", "known_error": "In our tests on nine compounds of Pd, Pt or Ir without moments, none an oxide, fluoride or chloride, HSE06 missed the measured gap by 0.3 eV on average, either way."}, "notes": ["In our tests on eight semiconductors of Ru or Ir, HSE06's gaps were 0.3 eV wider than measured on average, and r²SCAN's were the nearer in six.", "HSE06's band edges were sought on its k-mesh, at points where the ground state's bands lie at or near their edges, and where its own levels pointed to a narrower gap. So a place that symmetry doesn't fix is usually taken from those bands, and is only rough.", "The change that spin–orbit coupling makes to the gap is from HSE06 made self-consistent with it.", "Coordinates of k are in the reciprocal axes of the conventional cell."], "structure": {"cell": {"a": 6.902, "c": 8.755}, "sites": [["Ca", "2a", 0, 0, 0], ["Ir", "8i", 0.1598, 0.1598, 0.3989], ["In", "4c", 0, 0.5, 0], ["Ge", "8i", 0.1807, 0.1807, 0.6959]], "relaxed_in": "r²SCAN", "starting_structure": "a guess, made by putting other elements into another crystal's structure, and relaxing or resizing it with learned potentials"}, "values": {"band_gap_eV": 0.33, "gap_type": "indirect", "valence_top_at": "zone-boundary point k = (0.5, 0.5, 0)", "conduction_bottom_at": "Γ", "least_direct_gap_eV": 0.9, "least_direct_gap_at": "near k = (0.27, 0, 0.33)", "band_gap_with_spin_orbit_eV": 0.2, "least_direct_gap_with_spin_orbit_eV": 0.72}, "ground_state": {"method": "r²SCAN", "program": "dft", "energy_above_hull_meV_per_atom": 0, "band_gap_eV": 0.15, "band_gap_with_spin_orbit_eV": 0.0, "magnetic_order": "none"}, "run_times": {"this_property": ["HSE06 single point with band energies, 4 runs (11 atoms): from 15 s (16 k-points, bands at 1 k-point) to 49 s (75 k-points, bands at 11 k-points) on 16 vCPUs (AMD EPYC), summing to 2.2 min.", "HSE06+SOC single point with band energies (11 atoms, 16 k-points, bands at 1 k-point): 86 s on 16 vCPUs (AMD EPYC).", "Together these used 59 vCPU-minutes."]}}